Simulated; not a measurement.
{"reaction": "Zr(SiH3)Cl3 → Zr(SiH3)Cl2 + Cl", "what": "Loss of Cl from trichloro(silyl)zirconium as a radical, in the gas", "ligands": {"SiH3": "silyl"}, "about": "Each species is calculated as one uncharged molecule in vacuum, in its lowest form found, whatever its form in a real solid, liquid or vapour. Molecules are chosen to fill series, and some have never been made.", "series": ["Loss of Cl from M(SiH3)Cl3 as a radical, in the gas", "Loss of X from Zr(SiH3)X3 as a radical, in the gas", "Loss of Cl from ZrCl3Z as a radical, in the gas"], "method": {"program": "The DFT code, in Gaussian basis sets, with all electrons and scalar relativity (X2C).", "structures": "Shapes, conformers and spins were searched with the learned potential OrbMol-v2. The lowest few of each spin were then relaxed in PBE0-D3(BJ), which also gave the harmonic vibrations. That used x2c-TZVPPall on C and H, and the energies' basis on other atoms.", "energies": "Single points on those structures, each with a search for lower electronic states, in x2c-TZVPPall (quadruple zeta from K on) with added diffuse functions, and with no counterpoise correction. Open shells are unrestricted, and so is a singlet where that lowers it. Each species has the spin that is lowest in ωB97M-V, which is the main method. ωB97M(2) is a double hybrid. Its second-order term can fail badly for a partly filled d shell, above all in the first row.", "CCSD(T)": "On restricted Hartree–Fock orbitals, in x2c-TZVPPall, plus MP2's change on going to x2c-QZVPPall with added diffuse functions. Hf to Hg instead have cc-pwCVTZ-PP and cc-pwCVQZ-PP, with core potentials. The valence is correlated, with any shells just under it, and the rest is frozen. It isn't extrapolated to a complete basis.", "thermal_terms": "An ideal gas at 1 bar, of rigid rotors with PBE0-D3(BJ)'s unscaled harmonic vibrations. The entropy of modes under about 100 cm⁻¹ is damped by Grimme's formula. Only one conformer counts, so entropies and free energies of floppy molecules are rough. All the methods share these terms, and the spin–orbit shift.", "charges_and_bond_orders": "Intrinsic charges and spin populations come from the DFT code's own form of intrinsic atomic orbitals, and bond orders are Wiberg–Mayer indices in similar orbitals.", "spin_orbit_coupling": "Its shift is that of self-consistent two-component PBE0, in a triple-zeta basis with spin–orbit core potentials on heavy atoms. A light degenerate radical has its first-order lowering instead, and a free F, Cl or Br atom has its hydride's shift plus that lowering (an atom's from the DFT code's built-in PBE atom)."}, "check_against_measurements": "This reaction counts as unchecked, as the check had too few cases like it. On 30 measured transition metals' bond enthalpies (nearly all to F, Cl or methyl, and none of them to Zr or Hf), ωB97M-V is off by a mean of 18 kJ/mol (4.8%), and passes the marks that were set beforehand.", "check_of_the_search": "Of 139 random reactions that were searched again, with 2.5 times the effort and other random starts, 0 of 263 species and 2 of 32 saddles came out over 4 kJ/mol lower. The largest fall in a barrier was 41 kJ/mol (13%). The reaction enthalpies moved by a mean of 0.1 kJ/mol (0.04%). That leaves out 1 whose repeat hadn't ended.", "products_less_reactants": {"enthalpy_at_298_K_kJ_per_mol": {"ωB97M-V": 496.9, "PBE0-D3(BJ)": 496.2, "r²SCAN-D4": 504.0, "ωB97M(2)": 499.2, "CCSD(T)": 495.3}, "agreement": "The 5 values agree on its sign. They span 9 kJ/mol, or 2% of ωB97M-V's.", "its_parts_kJ_per_mol": {"ωB97M-V electronic energy": 503.5, "spin–orbit shift": -3.9, "PBE0-D3(BJ) zero-point energy": -5.3, "heating to 298 K": 2.5}, "PBE0-D3(BJ)_entropy_at_298_K_J_per_mol_K": 153, "ωB97M-V_Gibbs_energy_at_1_bar_kJ_per_mol": {"298 K": 451, "500 K": 420, "700 K": 389}, "D3(BJ)_dispersion's_part_of_PBE0's_value_kJ_per_mol": 8.4}, "the_broken_bond_in_PBE0-D3(BJ)": {"ligand": "Cl", "distances_Å": {"Zr–Cl": 2.315}, "bond_order": 1.07, "relaxed_force_constant_N_per_m": 245, "ligand's_intrinsic_charge_e": -0.32, "ligand's_Bader_charge_e": -0.6, "electronic_energy_to_part_the_unrelaxed_fragments_kJ_per_mol": 515, "their_relaxation_afterwards_kJ_per_mol": {"the rest": -13, "the ligand": 0}}, "ceilings_on_the_rate": {"method": "A rough ceiling, as no path was searched: the equilibrium constant, times the rate at which the two products would rejoin if every collision of hard spheres 5 Å across did so, and at most kT/h. A barrier to rejoining, a change of spin or the need to line up makes the real rate lower, perhaps by powers of ten. It's the forward rate alone, in the high-pressure limit, so a small molecule at a reactor's pressure can be far slower, and a surface far faster. The rates aren't checked against measurements, and an error of 10 kJ/mol changes one 8-fold at 300 °C. The methods share their entropies, whose error can be tenfold too, and isn't in the spread.", "200 °C": {"log10_of_the_rate_per_s": {"ωB97M-V": -37.0, "PBE0-D3(BJ)": -36.9, "r²SCAN-D4": -37.8, "ωB97M(2)": -37.2, "CCSD(T)": -36.8}, "spread_across_methods_in_powers_of_ten": 1.0, "in_ωB97M-V": {"set_by": "the products' parting", "ΔH_kJ_per_mol": 497, "log10_of_the_prefactor_of_exp(−ΔH/RT)_per_s": 17.9}}, "300 °C": {"log10_of_the_rate_per_s": {"ωB97M-V": -27.4, "PBE0-D3(BJ)": -27.4, "r²SCAN-D4": -28.1, "ωB97M(2)": -27.7, "CCSD(T)": -27.3}, "spread_across_methods_in_powers_of_ten": 0.8, "in_ωB97M-V": {"set_by": "the products' parting", "ΔH_kJ_per_mol": 497, "log10_of_the_prefactor_of_exp(−ΔH/RT)_per_s": 17.8}}, "400 °C": {"log10_of_the_rate_per_s": {"ωB97M-V": -20.7, "PBE0-D3(BJ)": -20.7, "r²SCAN-D4": -21.3, "ωB97M(2)": -20.9, "CCSD(T)": -20.6}, "spread_across_methods_in_powers_of_ten": 0.7, "in_ωB97M-V": {"set_by": "the products' parting", "ΔH_kJ_per_mol": 497, "log10_of_the_prefactor_of_exp(−ΔH/RT)_per_s": 17.8}}}, "species": [{"species": "Zr(SiH3)Cl3", "name": "trichloro(silyl)zirconium", "formula": "H3Cl3SiZr", "spin": "singlet", "starts_relaxed": {"by the learned potential": 16, "by DFT, until clearly higher": 3}, "in_PBE0-D3(BJ)": {"bonds_to_the_centre": [{"ligand": "SiH3", "count": 1, "distances_Å": {"Zr–Si": 2.726}, "bond_order": 0.92, "relaxed_force_constant_N_per_m": 114, "ligand's_intrinsic_charge_e": -0.22}, {"ligand": "Cl", "count": 3, "distances_Å": {"Zr–Cl": 2.315}, "bond_order": 1.07, "relaxed_force_constant_N_per_m": 245, "ligand's_intrinsic_charge_e": -0.32}], "angles_degrees": {"Cl–Zr–Cl": [115], "Cl–Zr–Si": [103]}, "centre's_charge_e": {"intrinsic": 1.16, "Bader": 2.12}, "dipole_moment_D": 0.52, "highest_filled_level_eV": -7.69, "orbital_gap_eV": 4.84, "zero_point_energy_kJ_per_mol": 71.8, "entropy_at_298_K_J_per_mol_K": 406, "strongest_harmonic_infrared_bands_[cm⁻¹,km/mol]": [[435, 186], [827, 310], [927, 65], [2179, 52], [2194, 145]], "atoms_Å": "Zr 0.000 0.000 0.000; Si 0.369 -2.001 -1.814; H -0.879 -2.257 -2.589; H 0.755 -3.272 -1.136; H 1.447 -1.652 -2.783; Cl -0.543 1.813 -1.333; Cl 2.060 0.130 1.048; Cl -1.725 -0.807 1.316"}}, {"species": "Zr(SiH3)Cl2", "name": "dichloro(silyl)zirconium", "formula": "H3Cl2SiZr", "spin": "doublet", "⟨S²⟩_in_ωB97M-V": 0.752, "starts_relaxed": {"by the learned potential": 24, "by DFT, until clearly higher": 6}, "in_PBE0-D3(BJ)": {"bonds_to_the_centre": [{"ligand": "SiH3", "count": 1, "distances_Å": {"Zr–Si": 2.76}, "bond_order": 0.86, "relaxed_force_constant_N_per_m": 99, "ligand's_intrinsic_charge_e": -0.32}, {"ligand": "Cl", "count": 2, "distances_Å": {"Zr–Cl": 2.327}, "bond_order": 1.04, "relaxed_force_constant_N_per_m": 229, "ligand's_intrinsic_charge_e": -0.35}], "angles_degrees": {"Cl–Zr–Cl": [127], "Cl–Zr–Si": [115]}, "centre's_charge_e": {"intrinsic": 1.03, "Bader": 1.73}, "centre's_intrinsic_spin_population": 1.06, "dipole_moment_D": 0.82, "highest_filled_level_eV": -6.19, "orbital_gap_eV": 3.14, "zero_point_energy_kJ_per_mol": 66.4, "entropy_at_298_K_J_per_mol_K": 394, "strongest_harmonic_infrared_bands_[cm⁻¹,km/mol]": [[429, 101], [828, 282], [927, 58], [2157, 66], [2181, 139]], "atoms_Å": "Zr 0.000 0.000 0.000; Si -0.189 -0.116 -2.751; H 0.720 -1.140 -3.345; H -1.572 -0.430 -3.219; H 0.182 1.193 -3.374; Cl -1.999 0.403 1.121; Cl 1.961 -0.869 0.902"}}, {"species": "Cl", "name": "chlorine atom", "formula": "Cl", "smiles": "[Cl]", "spin": "doublet", "⟨S²⟩_in_ωB97M-V": 0.752}], "run_times": ["search over shapes, conformers and spins, with the learned potential OrbMol-v2, 2 runs (7 to 8 atoms): 28 to 31 s each on 4 vCPUs (AMD EPYC).", "PBE0-D3(BJ) relaxations and vibrations, in the DFT code, 3 runs (1 to 8 atoms): 5 to 1,514 s each on 4 vCPUs (AMD EPYC, Intel Xeon).", "single points in four functionals, with PBE0's charges and bond orders, in the DFT code, 3 runs (1 to 8 atoms): 7 to 203 s each on 4 vCPUs (AMD EPYC, Intel Xeon).", "PBE0 single points without and with spin–orbit coupling, in the DFT code, 3 runs (2 to 8 atoms): 3 to 86 s each on 4 vCPUs (AMD EPYC).", "CCSD(T) in a triple-zeta basis, and MP2 in a quadruple-zeta one, in the DFT code (8 atoms): 44 s on 16 vCPUs (AMD EPYC).", "CCSD(T) in a triple-zeta basis, and MP2 in a quadruple-zeta one, in the DFT code (7 atoms): 405 s on 8 vCPUs (AMD EPYC).", "CCSD(T) in a triple-zeta basis, and MP2 in a quadruple-zeta one, in the DFT code (1 atoms): 4 s on 4 vCPUs (AMD EPYC).", "PBE0-D3(BJ) single points of the two unrelaxed fragments, in the DFT code (7 atoms): 21 s on 4 vCPUs (AMD EPYC)."]}